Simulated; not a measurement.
{"formula": "Li2Tm3Ge3", "space_group": "Cmcm", "property": "surface energy and work function", "of": {"face": "(0 0 1)", "termination": "Ge, with Li at 0.47 Å beneath it as cut"}, "method": {"name": "r²SCAN on a slab", "program": "our DFT code", "known_error": "In our r²SCAN tests on four faces of Fe and Ni, work functions were 0.25 to 1.0 eV too low, and Fe's mean surface energy matched measurement; other magnets' are untested."}, "notes": ["The slab was started in the crystal's magnetic order, and no other was tried at the face.", "The surface stress is rough: in our test on one face of a metal, it went from 0.8 to 1.9 N/m with the mesh and the thickness.", "The cut breaks 17.4 Tm–Ge (3.08 Å), 8.7 Li–Ge (2.65 Å), 8.7 Li–Li (3.09 Å), 8.7 Li–Tm (3.18 Å), 4.3 Ge–Ge (2.53 Å) and 4.3 Tm–Tm (3.63 Å) bonds per nm², for the two new faces together.", "The slab is bare and stoichiometric. A learned potential (PET-OMat) chose its cut and starting positions, from which r²SCAN relaxed it. A reconstruction may have been missed, and no other thickness was tried.", "The remaining notes are on the crystal's structure and ground state.", "Tm is calculated as trivalent, with its 4f electrons held in the core, so their moment and levels are left out. Its PAW file is pslibrary's, regenerated with an added f projector that was set by agreement with VASP.", "r²SCAN can give a metal moments that are too large, or that the real one lacks, and can choose the wrong order."], "caution": "The crystal's structure or ground state is in some doubt; see the notes after the results.", "values": {"surface_energy_J_per_m2": 1.35, "work_function_eV": 4.71, "tensile_surface_stress_averaged_over_directions_N_per_m": 0.8, "outer_atoms_move_out_from_slab_middle_A": {"Ge": -0.1}}, "structure": {"cell": {"a": 4.146, "b": 11.105, "c": 13.917}, "sites": [["Li", "8f", 0, 0.2205, 0.0788], ["Tm", "4c", 0, 0.6387, 0.25], ["Tm", "8f", 0, 0.0721, 0.617], ["Ge", "4c", 0, 0.3315, 0.25], ["Ge", "8f", 0, 0.4011, 0.5452]], "relaxed_in": "r²SCAN", "starting_structure": "a calculated one from the Materials Project", "slab": {"atoms": 16, "thickness_A": 13.9, "surface_cell": {"a": 4.15, "b": 5.93, "gamma": 69.5}}}, "ground_state": {"method": "r²SCAN", "program": "our DFT code", "energy_above_hull_meV_per_atom": 86, "magnetic_order_without_4f_moments": "ferromagnetic", "kind_of_order_is_decided_in_this_method": false}, "notes_on_the_results": {"notes": ["Another cut of this face gives 1.37 J/m², as the mean of its two sides.", "The remaining notes are on the crystal's structure and ground state.", "The magnetic order is undecided, since a rougher run with opposed spins, which are slight within the atomic spheres, ended near or below parallel spins and wasn't followed up."]}, "run_times": {"this_property": ["The learned potential PET-OMat, first guess at the structure, which DFT may not use (16 atoms): 10 s on 4 vCPUs (AMD EPYC).", "The learned potential PET-OMat, screening and relaxations of candidate slabs, 3 runs (at most 96 atoms): from 33 s (1 face) to 5.0 min (13 faces) on 16 vCPUs, summing to 7.1 min.", "Our DFT code, r²SCAN relaxation in a fixed cell, 5 runs (spin-polarised, cell with vacuum): from 33 s (16 atoms, 81 k-points, 5 steps) to 5.8 min (80 atoms, 12 k-points, 6 steps) on 16 vCPUs, summing to 12 min.", "Our DFT code, r²SCAN single point, 7 runs (spin-polarised): from 89 s (16 atoms, 196 k-points, cell with vacuum) to 21 min (80 atoms, 20 k-points, cell with vacuum) on 16 vCPUs, summing to 42 min.", "Together these used 16 vCPU-hours.", "These runs were for 4 cuts of its faces together."]}}